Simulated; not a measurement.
{"formula": "Y5Al3", "space_group": "I4/mcm", "property": "relaxed structure and formation energy", "method": {"name": "r²SCAN", "program": "dft", "known_error": "On alloys and other crystals with few anions or none in our tests, it missed measured formation enthalpies by 0.05 eV per atom and volumes by 1.5% on average. Its competing phases and elements may have used any of our builds. Put on one zero, their energies agreed within 0.13 meV per atom in nine of ten, but about one magnetic run in fifty ended in another state."}, "notes": ["A learned potential took the relaxation's first steps, and DFT finished it. No distortion of lower symmetry was looked for, except any that an order of spins or orbitals brings, so the crystal may be unstable against one.", "The hull is built from a list of measured and predicted phases of these elements, in the same method. Most of those were relaxed by a learned potential and then loosely by DFT, which in a few left the potential's cell as it was.", "In our tests the cohesive energies of 22 transition metals missed by 0.4 eV per atom on average, and a compound carries its elements' errors in proportion.", "The states at the Fermi level are averaged over about 0.1 eV.", "A label such as Y1 counts that element's sites, in the structure's order.", "The formation energy is relative to hcp Y (ferromagnetic in r²SCAN, unlike the real metal; the moments lower that metal by about 40 meV per Y atom) and fcc Al."], "values": {"formation_energy_eV_per_atom": -0.373, "energy_above_hull_meV_per_atom": 3, "cohesive_energy_eV_per_atom": 4.29, "band_gap_eV": 0.0, "states_at_fermi_level_per_eV_per_atom": 0.73, "unenhanced_sommerfeld_coefficient_mJ_per_K2_per_mol_of_atoms": 1.72, "density_g_per_cm3": 4.14, "volume_Å3_per_atom": 26.36, "magnetic_order": "none", "dimensions_of_bonding": 3, "is_polar": false, "nearest_neighbours_Å": {"Al–Al": 2.91, "Y–Y": 2.91, "Y–Al": 3.09}, "neighbours": {"Y1": "10 Y (2 at 2.91 and 8 at 3.84 Å) and 4 Al at 3.09 Å", "Y2": "6 Al at 3.15 to 3.39 Å and 7 Y at 3.39 to 3.84 Å", "Al1": "2 Al at 2.91 Å and 8 Y at 3.16 Å", "Al2": "10 Y at 3.09 to 3.39 Å"}, "lowest_mixture_of_other_formulas": [{"formula": "Y3Al2", "space_group": "I4/mcm", "share_of_atoms": 0.625, "formation_energy_eV_per_atom": -0.4, "structure_is_by_analogy": true}, {"formula": "Y2Al", "space_group": "Pnma", "share_of_atoms": 0.375, "formation_energy_eV_per_atom": -0.336, "structure_is_from": "the Materials Project"}], "energy_above_that_mixture_meV_per_atom": 3}, "structure": {"cell": {"a": 12.036, "c": 5.822}, "sites": [["Y", "4b", 0, 0.5, 0.25], ["Y", "16k", 0.0841, 0.2169, 0], ["Al", "4a", 0, 0, 0.25], ["Al", "8h", 0.1601, 0.6601, 0]], "relaxed_in": "r²SCAN", "before_relaxation": {"source": "a calculated one from the Alexandria database", "space_group": "I4/mcm", "cell": {"a": 12.047, "c": 5.795}, "sites": [["Y", "4b", 0, 0.5, 0.25], ["Y", "16k", 0.0839, 0.2177, 0], ["Al", "4a", 0, 0, 0.25], ["Al", "8h", 0.1608, 0.6608, 0]]}}, "notes_on_the_results": {"notes": ["Another structure of this formula, one built by analogy in space group I4/mcm too, lies 5 meV per atom above the crystal, which counts as a tie, and its volume is about 3% larger.", "No lower state came from starting with parallel spins."]}, "run_times": {"relaxation_and_ground_state": ["The learned potential PET-MAD, first guess at the structure, which DFT may not use (16 atoms): 17 s on 4 vCPUs (AMD EPYC).", "r²SCAN single point, 5 runs (16 atoms): from 10 s (81 k-points, light settings) to 35 s (24 k-points, spin-polarised) on 4 vCPUs (AMD EPYC), summing to 1.9 min.", "r²SCAN relaxation (16 atoms, 81 k-points, 5 steps): 9 s on 16 vCPUs (AMD EPYC).", "r²SCAN single point with band energies (16 atoms, 160 k-points, bands at 82 k-points): 16 s on 16 vCPUs (AMD EPYC).", "Together these used 15 vCPU-minutes."]}}